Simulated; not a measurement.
{"formula": "NaCl2F8", "space_group": "C2/c", "property": "band gap", "method": {"name": "HSE06, without phonons or spin–orbit coupling", "program": "dft", "known_error": "We have no test on such magnets, and in our tests on 44 magnetic insulators of 3d metals HSE06 missed the measured gap by 0.7 eV on average."}, "notes": ["Whether the gap is direct is judged in the zone of the magnetic cell, which is twice as large as the crystal's primitive cell and folds its bands.", "The remaining notes are on the crystal's structure and ground state.", "r²SCAN can choose the wrong magnetic order, or give one to a crystal that really has none."], "values": {"band_gap_eV": 1.37, "gap_type": "indirect, but nearly direct", "least_direct_gap_eV": 1.39, "sizes_of_the_largest_moments_within_atomic_spheres_μB": {"Cl": 0.14}}, "structure": {"cell": {"a": 6.578, "b": 10.491, "c": 9.919, "beta": 98.52}, "sites": [["Na", "4e", 0, 0.0353, 0.25], ["Cl", "8f", 0.0565, 0.2593, 0.5616], ["F", "8f", 0.0331, 0.3707, 0.0563], ["F", "8f", 0.0569, 0.1374, 0.0498], ["F", "8f", 0.1711, 0.1382, 0.6792], ["F", "8f", 0.1818, 0.3787, 0.6688]], "relaxed_in": "r²SCAN", "starting_structure": "a calculated one from the Alexandria database"}, "ground_state": {"method": "r²SCAN", "program": "dft", "energy_above_hull_meV_per_atom": 71, "band_gap_eV": 0.64, "magnetic_order": "antiferromagnetic", "kind_of_order_is_decided_in_this_method": false}, "notes_on_the_results": {"notes": ["The remaining notes are on the crystal's structure and ground state.", "The magnetic order is undecided, since the lowest states are too close to rank with confidence. Each spin is spread over several atoms or lies between them. The spin density's absolute value adds up to 1.09 μB per formula unit, and the moments within atomic spheres, without their signs, to 0.75. The state that counts as parallel spins has a net moment of 1.00 μB per formula unit."]}, "run_times": {"this_property": ["HSE06 single point with band energies (44 atoms, 12 k-points, bands at 5 k-points, spin-polarised): 1.9 min on 32 vCPUs (Intel Xeon)."]}}